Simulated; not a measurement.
{"reaction": "TiHCl3 → TiCl3 + H", "what": "Loss of H from trichlorohydridotitanium as a radical, in the gas", "about": "Each species is calculated as one uncharged molecule in vacuum, in its lowest form found, whatever its form in a real solid, liquid or vapour. Molecules are chosen to fill series, and some have never been made.", "series": ["Loss of H from MHCl3 as a radical, in the gas", "Loss of X from TiCl3X as a radical, in the gas", "Loss of H from TiHZ3 as a radical, in the gas"], "method": {"program": "The DFT code, in Gaussian basis sets, with all electrons and scalar relativity (X2C).", "structures": "Shapes, conformers and spins were searched with the learned potential OrbMol-v2. The lowest few of each spin were then relaxed in PBE0-D3(BJ), which also gave the harmonic vibrations. That used x2c-TZVPPall on C and H, and the energies' basis on other atoms.", "energies": "Single points on those structures, each with a search for lower electronic states, in x2c-TZVPPall (quadruple zeta from K on) with added diffuse functions, and with no counterpoise correction. Open shells are unrestricted, and so is a singlet where that lowers it. Each species has the spin that is lowest in ωB97M-V, which is the main method. ωB97M(2) is a double hybrid. Its second-order term can fail badly for a partly filled d shell, above all in the first row.", "CCSD(T)": "On restricted Hartree–Fock orbitals, in x2c-TZVPPall, plus MP2's change on going to x2c-QZVPPall with added diffuse functions. Hf to Hg instead have cc-pwCVTZ-PP and cc-pwCVQZ-PP, with core potentials. The valence is correlated, with any shells just under it, and the rest is frozen. It isn't extrapolated to a complete basis.", "thermal_terms": "An ideal gas at 1 bar, of rigid rotors with PBE0-D3(BJ)'s unscaled harmonic vibrations. The entropy of modes under about 100 cm⁻¹ is damped by Grimme's formula. Only one conformer counts, so entropies and free energies of floppy molecules are rough. All the methods share these terms, and the spin–orbit shift.", "charges_and_bond_orders": "Intrinsic charges and spin populations come from the DFT code's own form of intrinsic atomic orbitals, and bond orders are Wiberg–Mayer indices in similar orbitals.", "spin_orbit_coupling": "Only degenerate radicals' first-order lowering is counted, from their PBE0 orbitals, or for a free atom from the DFT code's built-in PBE atom."}, "check_against_measurements": "This reaction counts as unchecked, as the check had too few cases like it. On 30 measured transition metals' bond enthalpies (nearly all to F, Cl or methyl, and none of them to Zr or Hf), ωB97M-V is off by a mean of 18 kJ/mol (4.8%), and passes the marks that were set beforehand.", "check_of_the_search": "Of 139 random reactions that were searched again, with 2.5 times the effort and other random starts, 0 of 263 species and 2 of 32 saddles came out over 4 kJ/mol lower. The largest fall in a barrier was 41 kJ/mol (13%). The reaction enthalpies moved by a mean of 0.1 kJ/mol (0.04%). That leaves out 1 whose repeat hadn't ended.", "products_less_reactants": {"enthalpy_at_298_K_kJ_per_mol": {"ωB97M-V": 200.9, "PBE0-D3(BJ)": 198.5, "r²SCAN-D4": 225.3, "ωB97M(2)": 212.9, "CCSD(T)": 220.5}, "agreement": "The 5 values agree on its sign. They span 27 kJ/mol, or 13% of ωB97M-V's.", "its_parts_kJ_per_mol": {"ωB97M-V electronic energy": 213.3, "spin–orbit shift": 0.0, "PBE0-D3(BJ) zero-point energy": -17.8, "heating to 298 K": 5.4}, "PBE0-D3(BJ)_entropy_at_298_K_J_per_mol_K": 112, "ωB97M-V_Gibbs_energy_at_1_bar_kJ_per_mol": {"298 K": 167, "500 K": 145, "700 K": 122}, "D3(BJ)_dispersion's_part_of_PBE0's_value_kJ_per_mol": 3.0}, "the_broken_bond_in_PBE0-D3(BJ)": {"ligand": "H", "distances_Å": {"Ti–H": 1.659}, "bond_order": 0.88, "relaxed_force_constant_N_per_m": 193, "ligand's_intrinsic_charge_e": -0.21, "ligand's_Bader_charge_e": -0.37, "electronic_energy_to_part_the_unrelaxed_fragments_kJ_per_mol": 223, "their_relaxation_afterwards_kJ_per_mol": {"the rest": -12, "the ligand": 0}}, "ceilings_on_the_rate": {"method": "A rough ceiling, as no path was searched: the equilibrium constant, times the rate at which the two products would rejoin if every collision of hard spheres 5 Å across did so, and at most kT/h. A barrier to rejoining, a change of spin or the need to line up makes the real rate lower, perhaps by powers of ten. It's the forward rate alone, in the high-pressure limit, so a small molecule at a reactor's pressure can be far slower, and a surface far faster. The rates aren't checked against measurements, and an error of 10 kJ/mol changes one 8-fold at 300 °C. The methods share their entropies, whose error can be tenfold too, and isn't in the spread.", "200 °C": {"log10_of_the_rate_per_s": {"ωB97M-V": -5.7, "PBE0-D3(BJ)": -5.5, "r²SCAN-D4": -8.4, "ωB97M(2)": -7.1, "CCSD(T)": -7.9}, "spread_across_methods_in_powers_of_ten": 3.0, "in_ωB97M-V": {"set_by": "the products' parting", "ΔH_kJ_per_mol": 202, "log10_of_the_prefactor_of_exp(−ΔH/RT)_per_s": 16.6}}, "300 °C": {"log10_of_the_rate_per_s": {"ωB97M-V": -1.9, "PBE0-D3(BJ)": -1.7, "r²SCAN-D4": -4.1, "ωB97M(2)": -3.0, "CCSD(T)": -3.7}, "spread_across_methods_in_powers_of_ten": 2.4, "in_ωB97M-V": {"set_by": "the products' parting", "ΔH_kJ_per_mol": 203, "log10_of_the_prefactor_of_exp(−ΔH/RT)_per_s": 16.6}}, "400 °C": {"log10_of_the_rate_per_s": {"ωB97M-V": 0.8, "PBE0-D3(BJ)": 1.0, "r²SCAN-D4": -1.1, "ωB97M(2)": -0.1, "CCSD(T)": -0.7}, "spread_across_methods_in_powers_of_ten": 2.1, "in_ωB97M-V": {"set_by": "the products' parting", "ΔH_kJ_per_mol": 203, "log10_of_the_prefactor_of_exp(−ΔH/RT)_per_s": 16.6}}}, "species": [{"species": "TiHCl3", "name": "trichlorohydridotitanium", "formula": "HCl3Ti", "spin": "singlet", "starts_relaxed": {"by the learned potential": 16, "by DFT, until clearly higher": 3}, "in_PBE0-D3(BJ)": {"bonds_to_the_centre": [{"ligand": "H", "count": 1, "distances_Å": {"Ti–H": 1.659}, "bond_order": 0.88, "relaxed_force_constant_N_per_m": 193, "ligand's_intrinsic_charge_e": -0.21}, {"ligand": "Cl", "count": 3, "distances_Å": {"Ti–Cl": 2.163}, "bond_order": 1.07, "relaxed_force_constant_N_per_m": 265, "ligand's_intrinsic_charge_e": -0.32}], "angles_degrees": {"Cl–Ti–Cl": [115, 116], "Cl–Ti–H": [103]}, "centre's_charge_e": {"intrinsic": 1.16, "Bader": 1.99}, "dipole_moment_D": 0.17, "highest_filled_level_eV": -9.65, "orbital_gap_eV": 6.21, "zero_point_energy_kJ_per_mol": 27.7, "entropy_at_298_K_J_per_mol_K": 336, "strongest_harmonic_infrared_bands_[cm⁻¹,km/mol]": [[114, 4], [404, 9], [452, 59], [573, 292], [1842, 123]], "atoms_Å": "Ti 0.000 0.000 0.000; H 0.394 -1.609 0.091; Cl 0.156 0.405 -2.119; Cl 1.512 0.925 1.239; Cl -2.007 0.037 0.805"}}, {"species": "TiCl3", "name": "titanium trichloride", "formula": "Cl3Ti", "spin": "doublet", "⟨S²⟩_in_ωB97M-V": 0.753, "starts_relaxed": {"by the learned potential": 16, "by DFT, until clearly higher": 5}, "in_PBE0-D3(BJ)": {"bonds_to_the_centre": [{"ligand": "Cl", "count": 3, "distances_Å": {"Ti–Cl": 2.19}, "bond_order": 0.99, "relaxed_force_constant_N_per_m": 248, "ligand's_intrinsic_charge_e": -0.4}], "angles_degrees": {"Cl–Ti–Cl": [120]}, "centre's_charge_e": {"intrinsic": 1.18, "Bader": 1.81}, "centre's_intrinsic_spin_population": 1.08, "dipole_moment_D": 0.0, "highest_filled_level_eV": -7.67, "orbital_gap_eV": 4.49, "zero_point_energy_kJ_per_mol": 9.9, "entropy_at_298_K_J_per_mol_K": 333, "strongest_harmonic_infrared_bands_[cm⁻¹,km/mol]": [[503, 340]], "atoms_Å": "Ti 0.000 0.000 0.000; Cl 0.498 -2.129 0.122; Cl -1.982 0.623 -0.694; Cl 1.484 1.506 0.572"}}, {"species": "H", "name": "hydrogen atom", "formula": "H", "smiles": "[H]", "spin": "doublet", "⟨S²⟩_in_ωB97M-V": 0.75}], "run_times": ["search over shapes, conformers and spins, with the learned potential OrbMol-v2, 2 runs (4 to 5 atoms): 17 to 27 s each on 4 vCPUs (AMD EPYC).", "PBE0-D3(BJ) relaxations and vibrations, in the DFT code, 3 runs (1 to 5 atoms): 4 to 280 s each on 4 vCPUs (AMD EPYC, Intel Xeon).", "single points in four functionals, with PBE0's charges and bond orders, in the DFT code, 3 runs (1 to 5 atoms): 7 to 59 s each on 4 vCPUs (AMD EPYC, Intel Xeon).", "CCSD(T) in a triple-zeta basis, and MP2 in a quadruple-zeta one, in the DFT code, 2 runs (4 to 5 atoms): 16 to 104 s each on 8 vCPUs (AMD EPYC).", "CCSD(T) in a triple-zeta basis, and MP2 in a quadruple-zeta one, in the DFT code (1 atoms): 2 s on 4 vCPUs (AMD EPYC).", "PBE0-D3(BJ) single points of the two unrelaxed fragments, in the DFT code (4 atoms): 13 s on 4 vCPUs (AMD EPYC)."]}